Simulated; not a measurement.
{"formula": "BaSi2O2N2", "space_group": "Cmc2_1", "property": "effective masses", "method": {"name": "r²SCAN without spin–orbit coupling or phonons, as the bare bands' conductivity masses, averaged over each edge's carriers at 300 K", "program": "The DFT code and BoltzTraP2 26.3.1", "known_error": "In our tests against HSE06 with spin–orbit coupling, r²SCAN's mean masses were 8% off for the electrons of 12 semiconductors and 13% off for the holes of nine, which were mostly too light."}, "notes": ["A carrier's mass is the harmonic mean over directions.", "The distance to the next band is the least at one k-point, among the states within 0.1 eV of the edge.", "A density-of-states mass gives the effective density of states at 300 K, and can lie under the conductivity mass where a band isn't parabolic.", "Coordinates of k are in the reciprocal axes of the conventional cell.", "The remaining notes are on the crystal's structure and ground state.", "The gap in r²SCAN is typically 20 to 30% too narrow, by our tests."], "structure": {"cell": {"a": 14.407, "b": 5.333, "c": 4.834}, "sites": [["Ba", "4a", 0, 0.2442, 0], ["Si", "8b", 0.1999, 0.3386, 0.4469], ["O", "8b", 0.0932, 0.2618, 0.5014], ["N", "8b", 0.2207, 0.3676, 0.0927]], "relaxed_in": "r²SCAN", "starting_structure": "a calculated one from the Alexandria database"}, "values": {"electron_mass_mₑ": 0.67, "electron_masses_by_direction_mₑ": {"along c": 0.45, "along b": 0.45, "along a": 28}, "electron_density_of_states_mass_mₑ": 1.3, "effective_density_of_conduction_states_at_300_K_per_cm3": 3.9e+19, "conduction_bottom_at": "Γ", "distance_to_the_next_conduction_band_eV": 1.97, "hole_mass_mₑ": 2.8, "hole_masses_by_direction_mₑ": {"along a": 2.6, "along b": 2.7, "along c": 3.2}, "hole_density_of_states_mass_mₑ": 2.5, "effective_density_of_valence_states_at_300_K_per_cm3": 9.7e+19, "valence_top_at": "zone-boundary point k = (1, 0, 0)", "distance_to_the_next_valence_band_eV": 0.22}, "ground_state": {"method": "r²SCAN", "program": "dft", "energy_above_hull_meV_per_atom": 0, "magnetic_order": "none"}, "run_times": {"this_property": ["r²SCAN single point with band energies (14 atoms, 75 k-points, bands at 60 k-points): 21 s on 4 vCPUs (AMD EPYC).", "r²SCAN single point with band energies, 5 runs (14 atoms, 75 k-points): from 13 s (bands at 86 k-points) to 19 s (bands at 320 k-points) on 16 vCPUs (AMD EPYC), summing to 82 s.", "BoltzTraP2, band interpolation and Boltzmann transport (14 atoms, 3 bands, 592 irreducible k-points): 21 s on 4 vCPUs (Intel Xeon).", "Together these used 25 vCPU-minutes."]}}